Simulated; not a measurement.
{"formula": "GaS", "space_group": "P6_3/mmc", "property": "sound speeds, the Debye temperature, and rough estimates of the thermal conductivity", "method": {"name": "Christoffel's equation for sound, starting from the crystal as relaxed in AM05", "program": "VASP 6.6.1", "in_general": "The elastic constants, from strained cells in the ground state's own method, give the speeds and the Debye temperature. Cahill's model gives the conductivity of a glass, and Slack's formula a rough one for the crystal, with no scattering calculated and the anharmonicity guessed from Poisson's ratio. In our test on 51 measured crystals, with r²SCAN's elastic constants, Slack's was typically off by a factor of 2.6, either way. The ground state's own program gives the stresses. Our own scripts fit the elastic constants to them, and apply the published formulas."}, "caution": "Some of these results are doubtful; see the notes after them.", "structure": {"cell": {"a": 3.579, "c": 21.761}, "sites": [["Ga", "4f", "1/3", "2/3", 0.1939], ["S", "4f", "1/3", "2/3", 0.6442]], "relaxed_in": "AM05", "starting_structure": "a measured one from the Crystallography Open Database"}, "values": {"longitudinal_sound_speed_of_a_polycrystal_in_km/s": null, "shear_sound_speed_of_a_polycrystal_in_km/s": null, "Debye_mean_of_the_sound_speeds_in_km/s": null, "highest_sound_speed_in_any_direction_in_km/s": null, "lowest_sound_speed_in_any_direction_in_km/s": null, "acoustic_impedance_of_a_polycrystal_in_MRayl": null, "Debye_temperature_from_the_elastic_constants_in_K": null, "least_lattice_thermal_conductivity_at_300_K_by_Cahill's_model_in_W/(m_K)": null, "lattice_thermal_conductivity_at_300_K_by_Slack's_formula_in_W/(m_K)": null}, "notes_on_the_results": {"notes": ["Sound, from the elastic constants by VASP's AM05: there are no speeds to give.", "Elastic constants in GPa (atoms relaxed under strains of about 1%, x along a and y in the plane of a and b): C₁₁ = 79.9, C₁₂ = 18.3, C₁₃ = 0.7, C₃₃ = 3.4, C₄₄ = 0.0.", "Hill's mean would give a bulk modulus of 12.9 GPa and a shear modulus of 7.9 GPa. Those may be far off, and don't count as results, since the strain ε₄ costs too little to tell whether the crystal is mechanically stable."], "on_the_method": {"caveats": ["Its layers, chains or molecules are all but unbound in this functional, so its volume probably depends on where the relaxation stopped."]}}, "run_times": {"this_calculation": ["The learned potential PET-OMat, finite-difference Hessian to precondition DFT's relaxation, 5 runs (8 atoms): 8 to 12 s each on 4 vCPUs (Intel Xeon), summing to 47 s.", "VASP, AM05 relaxation in a fixed cell for the elastic constants, 5 runs (8 atoms, 128 k-points): from 56 s (2 steps) to 6.6 min (3 steps) on 16 vCPUs, summing to 16 min.", "Together these used 4.3 vCPU-hours."]}}